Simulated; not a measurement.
{"formula": "As2O3", "space_group": "P2_1/c", "property": "dielectric response", "method": {"name": "r²SCAN perturbation theory for the field, and r²SCAN+rVV10 finite displacements for the vibrations, at 0 K", "program": "dft", "known_error": "In our tests against measurements, in r²SCAN, electronic permittivities of main-group and closed-shell compounds were typically 4% too high (65 crystals), and static ones under 20 were 4% off (85, mostly measured at room temperature)."}, "notes": ["The indices and the reflectance, at normal incidence, hold well below the gap and above the vibrations, and the polarisability is by Clausius and Mossotti's relation. A single permittivity is a mean over directions, and the single index and the reflectance follow from the mean electronic permittivity. The principal indices are listed lowest first, and the birefringence is their spread.", "Tensors have x along a and y in the plane of a and b, and a Born tensor is that of the atom at its site's listed position, with a row for each direction of the field. An element's sites are numbered in the structure's order.", "The listed frequencies are harmonic, at Γ and transverse, with each degenerate set given once. Stability away from Γ wasn't calculated.", "The remaining notes are on the crystal's structure and ground state.", "The gap in r²SCAN+rVV10 is typically 20 to 30% too narrow, by our tests."], "structure": {"cell": {"a": 4.525, "b": 12.844, "c": 6.68, "beta": 127.92}, "sites": [["As", "4e", 0.1551, 0.1481, 0.1493], ["As", "4e", 0.2852, 0.099, 0.7413], ["O", "4e", -0.0006, 0.5997, 0.6564], ["O", "4e", 0.1408, 0.2176, 0.5678], ["O", "4e", 0.3129, 0.6399, 0.4491]], "relaxed_in": "r²SCAN+rVV10", "starting_structure": "a measured one from the Crystallography Open Database"}, "values": {"static_permittivity": 7.3, "electronic_permittivity": 3.82, "ionic_permittivity": 3.48, "refractive_index": 1.95, "principal_refractive_indices": [1.899, 1.939, 2.021], "birefringence": 0.122, "reflectance_below_the_gap": 0.104, "electronic_polarisability_Å3_per_formula_unit": 8.85, "static_permittivity_tensor": [[8.59, 0, -0.11], [0, 7.06, 0], [-0.11, 0, 6.24]], "electronic_permittivity_tensor": [[4.07, 0, -0.07], [0, 3.76, 0], [-0.07, 0, 3.61]], "born_charges_e": [{"site": "As1", "mean": 2.93, "tensor": [[3.47, 0.01, -0.5], [0.38, 2.89, 0.18], [0.39, 0.7, 2.42]]}, {"site": "As2", "mean": 2.97, "tensor": [[3.24, 0.33, 0.41], [0.07, 2.7, -0.63], [-0.55, -0.65, 2.97]]}, {"site": "O1", "mean": -2.0, "tensor": [[-2.88, -0.38, 1.48], [0.02, -1.14, 0.46], [0.85, 0.33, -2.0]]}, {"site": "O2", "mean": -1.9, "tensor": [[-0.93, 0.26, 0.15], [0.28, -3.48, -0.03], [0.07, 1.28, -1.29]]}, {"site": "O3", "mean": -1.99, "tensor": [[-2.9, 0.43, -1.54], [0.4, -0.97, 0.17], [-0.77, 0.42, -2.1]]}], "infrared_active_frequencies_cm-1": [58, 80, 93, 128, 161, 177, 198, 209, 242, 244, 256, 284, 314, 347, 353, 450, 465, 467, 491, 537, 566, 616, 616, 631, 755, 765, 816], "permittivity_that_each_adds": [0.18, 0.0, 0.17, 0.06, 0.01, 0.15, 0.07, 0.01, 0.42, 0.0, 0.07, 0.01, 0.14, 0.0, 0.01, 0.12, 0.23, 0.09, 0.04, 0.47, 0.02, 0.62, 0.0, 0.23, 0.26, 0.06, 0.03], "other_optical_frequencies_cm-1": [33, 39, 54, 73, 87, 90, 118, 172, 184, 192, 216, 233, 246, 257, 280, 324, 344, 353, 462, 464, 469, 498, 539, 562, 619, 620, 626, 762, 810, 854], "highest_polar_longitudinal_frequency_cm-1": 857}, "measured": ["The measured highest Raman-active phonon that isn't an LO mode is 814 cm⁻¹, by Raman scattering, on a natural crystal (Origlieri et al., The Mineralogical Record, 2009).", "A measured frequency includes anharmonicity, which a harmonic one leaves out, and a mode that the measurement doesn't see can lie higher.", "Measured: refractive index 1.92 (claudetite).", "Measured: refractive index 1.92 (claudetite, at 589 nm, anisotropic crystal).", "Measured: size of the birefringence 0.14 (claudetite, greatest minus least index).", "Measured on As2O3 (senarmontite type, Fd-3m): static permittivity 3.3."], "ground_state": {"method": "r²SCAN+rVV10", "program": "dft", "energy_above_hull_meV_per_atom": 0, "magnetic_order": "none"}, "notes_on_the_results": {"notes": ["Light that passes straight through the layers has indices of 1.899 and 2.021, which differ by 0.122.", "For a field straight across the layers the static permittivity is 7.06. Of the 3.48 that the ions add to the mean permittivity, 0.62 comes from the vibration at 616 cm⁻¹ (kinetic energy 92% O), 0.47 from that at 537 cm⁻¹ (83% O and 17% As) and 0.42 from that at 242 cm⁻¹ (51% O and 49% As). The lowest vibration that adds 0.1 or more is at 58 cm⁻¹ (67% As and 33% O), and adds 0.18. The polar vibrations' mean frequency, weighted by what each adds and taken over inverse squares, is 185 cm⁻¹.", "The lowest optical vibration's kinetic energy is 75% As and 25% O, and the highest one's 88% O and 12% As.", "The structure's symmetry forbids piezoelectricity."]}, "run_times": {"this_property": ["r²SCAN+rVV10 finite-difference Γ-point phonons with their ground state (20 atoms, 30 k-points): 2.5 min on 4 vCPUs (AMD EPYC 9R45).", "r²SCAN DFPT permittivity and Born charges with their ground state (20 atoms, 30 k-points, further k-points of its own for the field's response): 22 s on 16 vCPUs (AMD EPYC).", "Together these used 16 vCPU-minutes."]}}